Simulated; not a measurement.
{"formula": "K2BaZn2O4", "space_group": "C2/m", "property": "refractive index and optical absorption", "method": {"name": "r²SCAN by independent particles, moved to HSE06's gap, without excitons, local fields, phonons or spin–orbit coupling", "program": "dft", "known_error": "In our tests on 54 crystals with direct gaps over 1.2 eV, it missed the refractive index measured below the gap by 3% on average, while Abbe numbers were about a quarter too high, and absorption near the edge was often only half the measured."}, "notes": ["The onsets share the error of HSE06's gap. In our tests on 31 oxides and halides of Zn, Cd, Ga, In, Ge, Sn or Sb, HSE06's gap was nearly always narrower than the measured one, by 0.55 eV on average.", "The remaining notes are on the crystal's structure and ground state.", "The gap of an oxide of Zn, Cd, In or tetravalent Sn in r²SCAN is often half the real one."], "structure": {"cell": {"a": 12.324, "b": 3.692, "c": 9.246, "beta": 129.55}, "sites": [["K", "4i", 0.1621, 0, 0.763], ["Ba", "2a", 0, 0, 0], ["Zn", "4i", 0.3596, 0, 0.6243], ["O", "4i", 0.2313, 0, 0.3568], ["O", "4i", 0.4505, 0, 0.1586]], "relaxed_in": "r²SCAN", "starting_structure": "a calculated one from the Alexandria database"}, "values": {"refractive_index_at_long_wavelengths": 1.78, "electronic_permittivity": 3.17, "refractive_index_at_589_nm": 1.82, "refractive_index_at_589_nm_by_polarisation": {"at 14° from a": 1.77, "along b": 1.82, "at 54° from c": 1.88}, "birefringence_at_long_wavelengths": 0.097, "birefringence_at_589_nm": 0.107, "abbe_number": 24, "onset_of_direct_absorption_at_1_per_μm_eV": 3.57, "onset_above_band_gap_eV": 0.21, "onset_of_direct_absorption_at_10_per_μm_eV": 4.62, "direct_absorption_at_589_nm_per_μm": 0, "efficiency_of_an_ideal_solar_cell_0.5_μm_thick_by_direct_absorption_percent": 1.0}, "ground_state": {"method": "r²SCAN", "program": "dft", "energy_above_hull_meV_per_atom": 49, "magnetic_order": "none"}, "notes_on_the_results": {"notes": ["Every transition is moved up by 1.04 eV, which makes the least direct gap 3.50 eV, as in HSE06. The band gap in HSE06 is 3.36 eV, and without phonons nothing is absorbed between the two.", "The transition across r²SCAN's least direct gap, at Γ, is weak: its Kane energy 2|p|²/m is 0.77 eV, as a mean over polarisations. The first transition at that point whose mean Kane energy is 1 eV or more lies 1.07 eV higher.", "Some polarisation reaches 1 per μm at 3.51 eV, and at 3.80 eV all of them do, a spread of 0.29 eV. The first polarisation lies at 23° from a and the last at 60° from c, 87° apart.", "Up to 10 eV, the mean ε₂, smoothed by 0.1 eV, has peaks of 2.8 at 7.5 eV and 2.7 at 8.8 eV."]}, "run_times": {"this_property": ["HSE06 single point with band energies (9 atoms, 60 k-points, bands at 5 k-points): 19 s on 16 vCPUs (Intel Xeon).", "r²SCAN single point with independent-particle optics (9 atoms, 108 k-points, 76 bands, k·p interpolation between the k-points): 19 s on 4 vCPUs (AMD EPYC).", "r²SCAN single point with independent-particle optics (9 atoms, 108 k-points, 1 k-point for the optics, 20 empty bands): 18 s on 4 vCPUs (Intel Xeon).", "Together these used 7.5 vCPU-minutes."]}}